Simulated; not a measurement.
{"title": "On GaF₃(01-12) at its fivefold site, one Ga atom takes 3 tfac in exchange for the surface's halide", "sort": "ligand exchange", "process": "A model of a step in thermal atomic layer etching. Materials and reagents are varied systematically, so this pair needn't be a known or workable etch.", "surface": "GaF₃(01-12) at its fivefold site. The reacting atom is one of the top Ga atoms, chosen for its low coordination. It starts with 5 F as neighbours, of which no F is terminal.", "notation": "Each energy is that of its equation's right side less the left, so it's negative where energy is released. What isn't in square brackets is a gas. tfac is trifluoroacetylacetonate.", "series": [{"series": "On fluorides and fluorinated surfaces, a metal atom takes 3 tfac in exchange for the surface's halide", "what_changes": "the surface", "here": "GaF₃(01-12) at its fivefold site"}, {"series": "On GaF₃(01-12) at its fivefold site, one Ga atom takes 3 of an anionic ligand in exchange for the surface's halide", "what_changes": "the ligand", "here": "tfac"}, {"series": "On GaF₃(01-12) at its fivefold site, one Ga atom takes one tfac after another", "what_changes": "their number", "here": 3}, {"series": "On fluorides and fluorinated surfaces, a metal atom takes as many tfac as its valence", "what_changes": "the surface", "here": "GaF₃(01-12) at its fivefold site"}], "method": {"slab": "The slab was cut from the crystal, at r²SCAN+rVV10's lattice, as a stoichiometric and nonpolar one whose ending the learned potential PET-MAD chose. Both its sides were relaxed in r²SCAN+rVV10 before its lowest atoms were held. For this record DFT relaxed all but the 56 held atoms of the slab's 192 (Ga₄₈F₁₄₄), in a periodic cell of 14.21 by 14.21 Å at 86° (2.01 nm²) that is 30 Å high.", "dft": "Plane-wave PAW DFT in our DFT code, with a cutoff of 570 eV (around which the plane waves fade out), the Γ point alone, Gaussian smearing of 0.02 eV and a dipole correction. Each gas is one molecule in a box, at the same cutoff. Structures were converged on r²SCAN+rVV10's own forces, to 0.03 eV/Å unless a doubt says otherwise, by our optimiser, in which a learned potential only chooses the next point. Each energy is then a single point with a search for lower electronic states, magnetic ones included. The values in HSE06-D3(BJ), rev-vdW-DF2, RPBE and ωB97M-V are such single points on r²SCAN+rVV10's structures, and not those methods' own minima or saddles. RPBE has no dispersion term, so can put a state that dispersion binds, as it does a large adsorbed molecule, far too high.", "search": "Each changed surface was searched with the potential PET-MAD-S 1.6, learned from r²SCAN without spin, with D3(BJ) added, in 480 to 720 relaxations from random starts, short hot dynamics, ligands placed anew and hops of anions. Only forms in which every ligand is whole and bonded to the reacting atom, and no other metal atom has moved by over 1.6 Å, were counted. Those counts include a deeper search, from new starts and with more moves of anions, for the surface with 2 tfac on its Ga atom and 2 F fewer, the surface with 3 tfac on its Ga atom and 3 F fewer and the surface without its Ga atom and 3 F. The vacancy was also searched without the limit on moves. More starts were then made from these states' forms and their relatives' (with other ligands, or more or fewer, on this slab or a like one), and most were first relaxed and ranked with a second learned potential. Such a start led DFT to the given form of [the surface without its Ga atom and 3 F, with its other metal atoms free to change sites]. This record's counts and times leave out that ranking, and the starts that weren't kept. Molecules' shapes and spins were searched with the learned potential OrbMol-v2. DFT relaxed the lowest one or few of each, and its own lowest is given. A lower form may exist.", "crystal": "The bulk crystal is GaF₃ in the space group R-3c, relaxed in r²SCAN+rVV10, with a 5×5×5 mesh of k-points."}, "known_errors": ["This sort missed our check against the temperatures at which chlorosilanes and TiCl₄ begin to etch fluoride powders, which tests only an order. Over 17 cases, the energy of an atom's whole removal from one flat face in r²SCAN+rVV10 put 28 of 38 like pairs (74%) in the measured order, where the mark was 75% and chance gives 50%. Those cases rest on seven slabs, and no other ligand or sort of surface was tested.", "A search with twice the effort and another seed led DFT to a form of one of the changed surfaces over 0.1 eV lower in 11 of 46 repeated cases (by up to 1.33 eV). Those repeats were made without any deeper search. On halides, slabs with 1.5 to 2.1 times the atoms changed 12 cases' energies by 0.076 eV on average (2.1% of their mean size), and by at most 0.22. VASP, on the same structures and where it found the same total moments, changed 26 cases' energies by 0.035 eV on average (1.3% of their mean size), and by at most 0.18. A finer k-mesh changed 24 cases' energies by 0.007 eV on average (0.2% of their mean size), and by at most 0.08.", "With two or more ligands on the atom, one search alone can miss a far lower form. ", "Molecules and crystals passed our check of the changes between like cases, against measured or tabulated enthalpies, which include the vibrations that these energies lack. r²SCAN+rVV10's mean errors, with their shares of the enthalpies' mean size, were 0.17 eV (5%) for 19 sublimations of halides, 0.10 eV (9%) for 13 gaseous dimers and adducts, 0.31 eV (33%) for 9 gas reactions that each exchange two to four F for Cl (half of it from InF₃ alone) and 0.33 eV (35%) for 4 reactions that form gaseous acetylacetonates. In the first two groups its values mostly lie above the enthalpies. On r²SCAN+rVV10's structures the four shares were 4, 8, 50 and 52% in HSE06-D3(BJ); 11, 10, 39 and 46% in rev-vdW-DF2; 43, 42, 41 and 53% in RPBE; 4, 5, 35 and 24% in ωB97M-V.", "Energies are electronic ones, extrapolated to no smearing, with no zero-point, thermal or entropy terms and no spin–orbit coupling. They hold for this slab and coverage, and the slab's size wasn't varied for this case.", "These are differences between minima. No barrier was calculated, nor any decomposition of the ligands, and each gas is the one written molecule, though some would condense or form larger ones."], "values": [{"quantity": "energy to take up the last ligand from its acid", "definition": "[the surface with 2 tfac on its Ga atom and 2 F fewer] + Htfac → [the surface with 3 tfac on its Ga atom and 3 F fewer] + HF", "eV": {"r²SCAN+rVV10": 1.02, "HSE06-D3(BJ)": 1.08, "rev-vdW-DF2": 1.05, "RPBE": 1.62, "ωB97M-V": 0.88}, "agreement": "The 4 methods with dispersion agree on the sign, and span 0.20 eV, or 20% of r²SCAN+rVV10's value. RPBE, without dispersion, has the same sign as r²SCAN+rVV10."}, {"quantity": "energy for the atom to leave with its ligands", "definition": "[the surface with 3 tfac on its Ga atom and 3 F fewer] → [the surface without its Ga atom and 3 F] + Ga(tfac)₃", "eV": {"r²SCAN+rVV10": 3.04, "HSE06-D3(BJ)": 2.22, "rev-vdW-DF2": 1.88, "RPBE": -1.72, "ωB97M-V": 3.0}, "agreement": "The 4 methods with dispersion agree on the sign, and span 1.16 eV, or 38% of r²SCAN+rVV10's value. RPBE, without dispersion, has the opposite sign to r²SCAN+rVV10."}, {"quantity": "energy for the atom to leave as its plain halide", "definition": "[the starting surface] → [the surface without its Ga atom and 3 F] + GaF₃", "eV": {"r²SCAN+rVV10": 4.76, "HSE06-D3(BJ)": 4.23, "rev-vdW-DF2": 3.73, "RPBE": 2.28, "ωB97M-V": 4.55}, "agreement": "The 4 methods with dispersion agree on the sign, and span 1.03 eV, or 22% of r²SCAN+rVV10's value. RPBE, without dispersion, has the same sign as r²SCAN+rVV10."}, {"quantity": "energy of the whole removal from this site", "definition": "[the starting surface] + 3 Htfac → [the surface without its Ga atom and 3 F] + Ga(tfac)₃ + 3 HF", "eV": {"r²SCAN+rVV10": 3.34, "HSE06-D3(BJ)": 2.96, "rev-vdW-DF2": 2.72, "RPBE": 2.1, "ωB97M-V": 3.02}, "agreement": "The 4 methods with dispersion agree on the sign, and span 0.62 eV, or 19% of r²SCAN+rVV10's value. RPBE, without dispersion, has the same sign as r²SCAN+rVV10."}, {"quantity": "energy of the vacancy's healing", "definition": "[the surface without its Ga atom and 3 F] → [the surface without its Ga atom and 3 F, with its other metal atoms free to change sites]", "eV": {"r²SCAN+rVV10": -1.06, "HSE06-D3(BJ)": -1.05, "rev-vdW-DF2": -1.06, "RPBE": -1.36, "ωB97M-V": -1.1}, "agreement": "The 4 methods with dispersion agree on the sign, and span 0.05 eV, or 5% of r²SCAN+rVV10's value. RPBE, without dispersion, has the same sign as r²SCAN+rVV10."}, {"quantity": "energy of the whole removal from the bulk crystal", "definition": "[one Ga atom's share of the bulk crystal] + 3 Htfac → Ga(tfac)₃ + 3 HF", "eV": {"r²SCAN+rVV10": 1.51, "HSE06-D3(BJ)": 1.26, "rev-vdW-DF2": 1.2, "RPBE": 0.96, "ωB97M-V": 1.23}, "agreement": "The 4 methods with dispersion agree on the sign, and span 0.31 eV, or 21% of r²SCAN+rVV10's value. RPBE, without dispersion, has the same sign as r²SCAN+rVV10."}], "notes": ["In the search for the surface with 2 tfac on its Ga atom and 2 F fewer, the learned potential met a form 1.44 eV below its own lowest, in which a ligand was no longer bonded to the reacting atom, and which DFT didn't calculate. That form was passed over, so the state may be metastable.", "In the search for the surface with 3 tfac on its Ga atom and 3 F fewer, the learned potential met a form 3.39 eV below its own lowest, in which a ligand was no longer bonded to the reacting atom, and which DFT didn't calculate. That form was passed over, so the state may be metastable.", "The energies of leaving and removal are to the vacancy at the atom's own site. Adding the energy of healing gives them once its neighbours have moved."], "states": {"about": "All of these are r²SCAN+rVV10's, unless a key names another method. An atom's number is its place in the cell, and a bonded neighbour is any atom within about 1.3 times the sum of the covalent radii. A slab's gap and edges are those of the whole thin slab at its k-points, surface states and underside included, so they aren't the material's own. Where a molecule has no bound empty level, its LUMO is a state of its box. The dipole is the whole cell's, and is positive where its positive end is on top. Numbers differ from state to state. Positions are those of the reacting atom, its ligands and their bonded neighbours, or of the atoms around a vacancy, with the vacuum along +z.", "each": [{"state": "the starting surface", "formula": "Ga₄₈F₁₄₄", "bonded_neighbours_Å": {"Ga44": "F173 1.83, F96 1.84, F172 1.84, F171 1.85, F175 1.85"}, "bonds_that_tie_it_to_the_surface_Å": {"Ga44": [1.83, 1.84, 1.84, 1.85, 1.85]}, "bader_charges_e": {"Ga44": 2.23}, "gap_eV": {"r²SCAN+rVV10": 4.49, "HSE06-D3(BJ)": 6.03}, "band_edges_from_the_vacuum_eV": {"r²SCAN+rVV10": {"highest_filled": -10.25, "lowest_empty": -5.76}, "HSE06-D3(BJ)": {"highest_filled": -11.43, "lowest_empty": -5.4}}, "dipole_e_Å": 0.0, "positions_Å": "Ga44 1.17 7.77 14.68; F96 -0.48 7.32 15.37; F171 2.97 8.10 14.45; F172 1.01 9.45 15.44; F173 0.60 8.18 12.99; F175 1.55 5.98 14.48"}, {"state": "the surface with 2 tfac on its Ga atom and 2 F fewer", "formula": "Ga₄₈C₁₀H₈O₄F₁₄₈", "other_starts_relaxed_by_dft_lie_higher_by_eV": [0.04, 0.12], "bonded_neighbours_Å": {"Ga44": "F171 1.87, F174 1.88, F170 1.92, F172 1.93, O205 1.90, O200 2.08"}, "bonds_that_tie_it_to_the_surface_Å": {"Ga44": [1.87, 1.88, 1.92, 1.93]}, "ligands'_bonds_to_metal_atoms_Å": ["tfac: O191–Ga16 1.92, O200–Ga15 2.04, O200–Ga44 2.08", "tfac: O205–Ga44 1.90, O214–Ga45 1.85"], "rise_from_its_starting_place_Å": 0.33, "bader_charges_e": {"Ga44": 2.22, "O191": -1.22, "O200": -1.25, "O205": -1.26, "O214": -1.26, "sum over the ligands": -1.25}, "gap_eV": {"r²SCAN+rVV10": 2.96, "HSE06-D3(BJ)": 3.81}, "dipole_e_Å": 1.26}, {"state": "the surface with 3 tfac on its Ga atom and 3 F fewer", "formula": "Ga₄₈C₁₅H₁₂O₆F₁₅₀", "other_starts_relaxed_by_dft_lie_higher_by_eV": [0.27, 0.28, 0.51, 0.93], "bonded_neighbours_Å": {"Ga44": "O204 1.88, O218 1.94, O199 2.00, F180 1.90, F173 1.96, F181 1.96"}, "bonds_that_tie_it_to_the_surface_Å": {"Ga44": [1.9, 1.96, 1.96]}, "ligands'_bonds_to_metal_atoms_Å": ["tfac: O190–Ga48 1.86, O199–Ga44 2.00", "tfac: O204–Ga44 1.88, O213–Ga45 1.87", "tfac: O218–Ga44 1.94, O227–Ga46 1.88"], "rise_from_its_starting_place_Å": 1.58, "bader_charges_e": {"Ga44": 2.23, "O190": -1.24, "O199": -1.23, "O204": -1.26, "O213": -1.24, "O218": -1.25, "O227": -1.26, "sum over the ligands": -1.98}, "gap_eV": {"r²SCAN+rVV10": 3.03, "HSE06-D3(BJ)": 3.92}, "band_edges_from_the_vacuum_eV": {"r²SCAN+rVV10": {"highest_filled": -6.77, "lowest_empty": -3.74}, "HSE06-D3(BJ)": {"highest_filled": -7.28, "lowest_empty": -3.35}}, "dipole_e_Å": 2.42, "positions_Å": "Ga44 1.79 7.70 16.27; Ga45 0.99 4.30 15.16; Ga46 4.97 7.74 15.09; Ga47 1.67 14.77 14.77; Ga48 1.43 11.02 15.03; F173 1.34 6.21 15.08; F180 3.15 8.05 14.98; F181 0.93 9.22 15.35; O190 1.10 11.75 16.71; C191 1.80 12.04 17.75; C192 1.75 13.54 18.05; F193 2.49 13.91 19.09; F194 0.51 13.98 18.21; F195 2.27 14.24 16.95; C196 2.43 11.21 18.63; C197 2.45 9.78 18.47; C198 2.58 8.94 19.70; O199 2.37 9.29 17.33; H200 2.81 11.63 19.55; H201 3.64 8.82 19.93; H202 2.15 7.95 19.53; H203 2.10 9.41 20.55; O204 0.42 7.50 17.53; C205 -0.54 7.03 18.20; C206 -1.15 8.07 19.16; F207 -0.60 7.88 20.39; F208 -0.88 9.32 18.80; F209 -2.47 7.94 19.30; C210 -1.06 5.75 18.26; C211 -0.59 4.63 17.57; C212 -1.36 3.36 17.63; O213 0.53 4.67 16.94; H214 -1.95 5.62 18.86; H215 -1.01 2.78 18.48; H216 -1.18 2.74 16.75; H217 -2.43 3.52 17.77; O218 2.85 6.48 17.33; C219 3.66 6.11 18.22; C220 3.11 4.94 19.06; F221 3.87 4.64 20.12; F222 2.99 3.84 18.32; F223 1.88 5.25 19.53; C224 4.93 6.57 18.53; C225 5.59 7.61 17.87; C226 6.96 8.00 18.28; O227 5.04 8.26 16.90; H228 5.45 6.08 19.34; H229 7.66 7.28 17.84; H230 7.09 7.94 19.36; H231 7.22 8.99 17.92"}, {"state": "Htfac", "formula": "C₅H₅O₂F₃", "bonded_neighbours_Å": {"H1": "O11 1.02"}, "bader_charges_e": {"H1": 0.65, "O11": -1.19}}, {"state": "HF", "formula": "HF", "bonded_neighbours_Å": {"H1": "F2 0.92"}, "bader_charges_e": {"H1": 0.72, "F2": -0.72}}, {"state": "the surface without its Ga atom and 3 F", "formula": "Ga₄₇F₁₄₁", "other_starts_relaxed_by_dft_lie_higher_by_eV": [0.08, 0.1, 0.12, 0.19], "bonded_neighbours_Å": {"F170": "Ga40 1.77", "F172": "Ga44 1.72", "F95": "Ga15 1.73", "Ga47": "F180 1.72, F158 1.84, F173 1.89, F166 1.92, F76 1.93", "Ga44": "F172 1.72, F168 1.85, F169 1.89, F98 1.91, F171 1.92", "Ga45": "F179 1.72, F140 1.83, F127 1.86, F148 1.94, F167 1.97", "Ga31": "F174 1.86, F138 1.87, F141 1.90, F139 1.91, F137 1.92, F140 1.94"}, "gap_eV": {"r²SCAN+rVV10": 4.33, "HSE06-D3(BJ)": 5.87}, "dipole_e_Å": 0.64, "positions_Å": "Ga31 8.52 7.81 14.83; Ga44 1.09 4.17 14.93; Ga45 5.00 7.67 15.12; Ga47 1.45 11.27 14.92; F95 12.64 7.85 16.36; F170 0.66 8.26 12.97; F172 1.39 5.84 15.25"}, {"state": "Ga(tfac)₃", "formula": "GaC₁₅H₁₂O₆F₉", "bonded_neighbours_Å": {"Ga1": "O11 1.95, O2 1.95, O39 1.95, O25 1.96, O16 1.97, O30 1.97"}, "bader_charges_e": {"Ga1": 2.09, "O2": -1.21, "O11": -1.23, "O16": -1.21, "O25": -1.23, "O30": -1.21, "O39": -1.23}, "homo_lumo_gap_eV": {"r²SCAN+rVV10": 3.52, "HSE06-D3(BJ)": 4.36}, "positions_Å": "Ga1 10.61 10.02 10.01; O2 9.97 11.47 8.87; C3 10.69 12.07 8.02; C4 9.88 13.07 7.18; F5 10.62 13.71 6.27; F6 8.89 12.44 6.54; F7 9.33 14.00 7.98; C8 12.04 11.93 7.78; C9 12.86 11.05 8.51; C10 14.33 10.98 8.21; O11 12.45 10.28 9.43; H12 12.49 12.54 7.01; H13 14.57 9.97 7.88; H14 14.63 11.70 7.46; H15 14.88 11.15 9.14; O16 8.77 9.71 10.63; C17 8.12 8.66 10.36; C18 6.88 8.49 11.25; F19 6.15 7.42 10.93; F20 7.26 8.37 12.53; F21 6.09 9.57 11.16; C22 8.40 7.71 9.39; C23 9.50 7.80 8.52; C24 9.68 6.78 7.45; O25 10.37 8.72 8.57; H26 7.72 6.88 9.29; H27 8.86 6.07 7.40; H28 10.62 6.24 7.64; H29 9.80 7.28 6.49; O30 11.20 8.54 11.17; C31 11.12 8.59 12.43; C32 11.25 7.21 13.08; F33 11.24 7.26 14.42; F34 12.40 6.63 12.70; F35 10.24 6.42 12.69; C36 10.92 9.70 13.23; C37 10.81 11.01 12.71; C38 10.67 12.17 13.65; O39 10.82 11.29 11.48; H40 10.88 9.56 14.30; H41 10.81 11.89 14.69; H42 9.66 12.58 13.52; H43 11.37 12.95 13.36"}, {"state": "GaF₃", "formula": "GaF₃", "bonded_neighbours_Å": {"Ga1": "F4 1.72, F2 1.72, F3 1.72"}, "bader_charges_e": {"Ga1": 2.07, "F4": -0.69}}, {"state": "the surface without its Ga atom and 3 F, with its other metal atoms free to change sites", "formula": "Ga₄₇F₁₄₁", "other_starts_relaxed_by_dft_lie_higher_by_eV": [0.74, 0.94, 0.95, 1.15, 1.26], "bonded_neighbours_Å": {"F172": "Ga45 1.95, Ga44 1.96", "Ga45": "F95 1.85, F170 1.86, F169 1.90, F172 1.95, F97 1.98, F96 1.99", "F169": "Ga45 1.90, Ga47 1.97", "F170": "Ga45 1.86, Ga40 1.89", "F95": "Ga45 1.85, Ga15 1.92", "Ga15": "F174 1.71, F179 1.89, F99 1.90, F177 1.91, F95 1.92", "Ga31": "F139 1.72, F138 1.84, F137 1.90, F166 1.91, F127 2.01", "Ga16": "F102 1.85, F101 1.87, F100 1.89, F177 1.90, F99 1.91, F98 1.93"}, "gap_eV": {"r²SCAN+rVV10": 4.44, "HSE06-D3(BJ)": 5.98}, "dipole_e_Å": 0.3}]}, "run_times": ["r²SCAN+rVV10 relaxation in our DFT code, with the learned potential PET-MAD choosing the steps, 20 runs (188 to 231 atoms): 59 to 362 s each on 16 vCPUs (AMD EPYC, AMD EPYC 9755, Intel Xeon).", "r²SCAN+rVV10 single point in our DFT code, with a search for lower electronic states, 20 runs (188 to 231 atoms): 98 to 480 s each on 16 vCPUs (AMD EPYC, AMD EPYC 9755, Intel Xeon, Intel Xeon 6975P-C).", "search for low forms with the learned potential PET-MAD and D3(BJ), 9 runs (188 to 231 atoms): 2,524 to 14,718 s each on 16 vCPUs (AMD EPYC, Intel Xeon).", "search for low forms with the learned potential PET-MAD and D3(BJ) (192 atoms): 2,441 s on 32 vCPUs (Intel Xeon).", "rev-vdW-DF2 single point in our DFT code, with a search for lower electronic states, 5 runs (188 to 231 atoms): 71 to 220 s each on 16 vCPUs (AMD EPYC, AMD EPYC 9755).", "RPBE single point in our DFT code, with a search for lower electronic states, 5 runs (188 to 231 atoms): 50 to 176 s each on 16 vCPUs (AMD EPYC, AMD EPYC 9755, Intel Xeon).", "HSE06-D3(BJ) single point in our DFT code, with a search for lower electronic states, 2 runs (188 to 192 atoms): 20 to 21 s each on one H200.", "ωB97M-V single point in our DFT code, with a search for lower electronic states (192 atoms): 58 s on one H200.", "HSE06-D3(BJ) single point in our DFT code, with a search for lower electronic states, 3 runs (188 to 231 atoms): 21 to 33 s each on one H100.", "ωB97M-V single point in our DFT code, with a search for lower electronic states, 4 runs (188 to 231 atoms): 59 to 93 s each on one H100.", "search for a molecule's low forms with the learned potential OrbMol-v2, 4 runs (2 to 43 atoms): 16 to 526 s each on 8 vCPUs (AMD EPYC).", "r²SCAN+rVV10 relaxation of a molecule in our DFT code, with the learned potential OrbMol-v2 choosing the steps, 4 runs (2 to 43 atoms): 12 to 97 s each on 16 vCPUs (AMD EPYC, Intel Xeon).", "r²SCAN+rVV10 single point of a molecule in our DFT code, with a search for lower electronic states, 2 runs (15 to 43 atoms): 43 to 104 s each on 16 vCPUs (AMD EPYC, Intel Xeon).", "rev-vdW-DF2 single point of a molecule in our DFT code, with a search for lower electronic states, 2 runs (15 to 43 atoms): 20 to 96 s each on 16 vCPUs (AMD EPYC, Intel Xeon).", "RPBE single point of a molecule in our DFT code, with a search for lower electronic states, 2 runs (15 to 43 atoms): 10 to 89 s each on 16 vCPUs (AMD EPYC, Intel Xeon).", "HSE06-D3(BJ) single point of a molecule in our DFT code, with a search for lower electronic states (15 atoms): 19 s on one H200.", "ωB97M-V single point of a molecule in our DFT code, with a search for lower electronic states (15 atoms): 22 s on one H200.", "r²SCAN+rVV10 single point of a molecule in our DFT code, with a search for lower electronic states, 2 runs (2 to 4 atoms): 29 to 32 s each on 8 vCPUs (AMD EPYC).", "rev-vdW-DF2 single point of a molecule in our DFT code, with a search for lower electronic states, 2 runs (2 to 4 atoms): 18 to 20 s each on 8 vCPUs (AMD EPYC).", "RPBE single point of a molecule in our DFT code, with a search for lower electronic states, 2 runs (2 to 4 atoms): 9 to 10 s each on 8 vCPUs (AMD EPYC).", "HSE06-D3(BJ) single point of a molecule in our DFT code, with a search for lower electronic states, 2 runs (2 to 4 atoms): 19 to 23 s each on 8 vCPUs (AMD EPYC).", "ωB97M-V single point of a molecule in our DFT code, with a search for lower electronic states, 2 runs (2 to 4 atoms): 61 to 66 s each on 8 vCPUs (AMD EPYC).", "HSE06-D3(BJ) single point of a molecule in our DFT code, with a search for lower electronic states (43 atoms): 212 s on 16 vCPUs (Intel Xeon).", "a run of our DFT code that needed more memory (43 atoms): 81 s on 16 vCPUs (AMD EPYC).", "ωB97M-V single point of a molecule in our DFT code, with a search for lower electronic states (43 atoms): 459 s on 32 vCPUs (AMD EPYC).", "r²SCAN+rVV10 single point of the bulk crystal in our DFT code, with a search for lower electronic states (8 atoms): 5 s on 16 vCPUs (AMD EPYC).", "rev-vdW-DF2 single point of the bulk crystal in our DFT code, with a search for lower electronic states (8 atoms): 5 s on 16 vCPUs (AMD EPYC).", "RPBE single point of the bulk crystal in our DFT code, with a search for lower electronic states (8 atoms): 4 s on 16 vCPUs (AMD EPYC).", "HSE06-D3(BJ) single point of the bulk crystal in our DFT code, with a search for lower electronic states (8 atoms): 56 s on 16 vCPUs (AMD EPYC).", "ωB97M-V single point of the bulk crystal in our DFT code, with a search for lower electronic states (8 atoms): 18 s on one H200."]}